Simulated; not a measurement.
{"formula": "Li2Cu2ZrS4", "space_group": "C2/m", "property": "spin–orbit splittings at the band edges", "method": {"name": "r²SCAN with spin–orbit coupling", "program": "dft", "known_error": "In our tests on 11 semiconductors with no atom heavier than tellurium, r²SCAN's split-off energies were typically 5% under the measured ones (in Carrier and Wei, arXiv:cond-mat/0403409), while its gaps are usually too narrow, and its spin splittings have had only one test against measurement (Sakano et al., arXiv:1205.3005)."}, "notes": ["The bands, and so the gap, were made self-consistent with spin–orbit coupling, with no atom moved.", "The crystal has an inversion, which with time reversal keeps every level twofold, so no band's spins are split.", "The remaining notes are on the crystal's structure and ground state.", "r²SCAN puts Cu's and Ag's filled d levels too high, so such a compound's gap is typically 0.6 to 1.1 eV too narrow, and can close."], "structure": {"cell": {"a": 13.729, "b": 3.664, "c": 7.046, "beta": 119.86}, "sites": [["Li", "4i", 0.1546, 0, 0.5324], ["Cu", "4i", 0.3231, 0, 0.0232], ["Zr", "2a", 0, 0, 0], ["S", "4i", 0.22, 0, 0.2171], ["S", "4i", 0.4907, 0, 0.7345]], "relaxed_in": "r²SCAN", "starting_structure": "a calculated one, made by putting other elements into a structure from the Materials Project or the Crystallography Open Database and relaxing it with the learned potential PET-OMat"}, "values": {"r²SCAN_gap_without_the_coupling_eV": 0.32, "r²SCAN_gap_with_the_coupling_eV": 0.32, "valence_top_at": "Γ", "conduction_bottom_at": "Γ", "valence_spin_splitting_meV": 0, "valence_spin_splitting_coefficient_α_eV_Å": 0, "conduction_spin_splitting_meV": 0, "conduction_spin_splitting_coefficient_α_eV_Å": 0}, "ground_state": {"method": "r²SCAN", "program": "dft", "energy_above_hull_meV_per_atom": 21, "magnetic_order": "none"}, "notes_on_the_results": {"notes": ["Without the coupling, neither edge is a threefold level that lies clear of the other bands, so no split-off energy is given."]}, "run_times": {"this_property": ["r²SCAN+SOC single point with band energies (9 atoms, 96 k-points, with a search for the band edges over many further k-points): 12 s on 16 vCPUs (Intel Xeon)."]}}